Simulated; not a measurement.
{"material": "amorphous SiO₂/largely crystalline HfO₂ with an oxide layer of 75% Tc and 25% Ge", "family": "dipole layers between amorphous silica and largely crystalline hafnia", "design": {"dopant": "Ge", "codopant": "Tc", "share": 75}, "added_cations_1e14_per_cm2": {"Ge": 1.81, "Tc": 5.44}, "method": "Learned potentials made this structure. NEP89 quenched the two films, and PET-MAD relaxed them, and then, with every mass set to 25 u, melted the middle of the stack at 5000 K, held it at 3200 K for 4.5 ps, cooled it to 1400 K in 9 ps and then to 100 K, and relaxed it. r²SCAN at 500 eV (PAW, Γ point, dipole correction) then relaxed it for up to 12 steps, towards 0.12 eV/Å. Atoms tagged 0 stayed where the potentials put them, and those tagged 2 moved as one body. The undoped stacks' and crystalline oxides' values were calculated beforehand in the DFT code, with the same PAW files. A threshold shift is the vacuum step of a blank, which is the same stack with a layer of HfO₂, less this stack's. In trials with Tc alone, no chain of bonds joined the silica to the hafnia in 8 of 11 cells. The shift of such a cell is that of two separate faces with the oxide between them, and not of a bonded gate stack.", "check_against_measurements": "This method missed its check: for six elements, differences between mean shifts were 0.32 V off, where 0.25 was allowed and predicting no change gives 0.44. That supports a large change's direction, and not its size. The other quantities are unchecked. No measured shift was compared for Ge. No measured shift was compared for Tc.", "limits": "There is no silicon channel, gate metal or fixed charge, and the layer was put at the interface by hand. The potentials have no explicit long-range electrostatics. PET-MAD's energies favour large dipoles more than r²SCAN's do, so it probably exaggerates differences between layers. The slab's free faces can set its gap. The melt's height is fixed by an assumed volume for each oxide, which the added thickness mostly repeats.", "note": "This is one small glass. Its step scatters from glass to glass by 0.6 to 1.2 V, depending on the layer, so only the mean of many is a prediction. A state's shares are as the DFT code divides it among the atoms, and another division would give other shares.", "zero_of_the_shifts": "The blank only adds HfO₂ to HfO₂, which should shift nothing, yet its vacuum step lies 0.26 ± 0.05 V from that of the stack with no layer, for an unknown cause. So the zero of these shifts is unsure by about that much, and those from the blank were mostly more negative than the measured ones.", "r2SCAN": {"vacuum_step_hafnia_less_silica_eV": -0.906, "slab_gap_eV": 0.985, "highest_filled_state_shares": {"Si": 0.0, "O": 0.95, "Hf": 0.05, "Tc": 0.0, "Ge": 0.0}, "lowest_empty_state_shares": {"Si": 0.02, "O": 0.47, "Hf": 0.0, "Tc": 0.51, "Ge": 0.0}, "threshold_shift_V": -0.878, "largest_force_left_eV_per_angstrom": 1.299, "dopants": {"Ge": {"effective_coordination_number": 3.95, "oxygen_bond_angstrom": 1.752, "share_of_its_oxygens_on_Si": 0.38, "share_of_its_oxygens_on_Hf": 0.62}, "Tc": {"effective_coordination_number": 3.93, "oxygen_bond_angstrom": 1.725, "share_of_its_oxygens_on_Si": 0.12, "share_of_its_oxygens_on_Hf": 0.28}}, "Si_O_Si_bridges": 45, "oxygens_on_one_Si": 6, "O_O_bonds": 0}, "structure_from_the_learned_potentials": {"cell_angstrom": [10.5, 10.5, 32.0], "elements": "Si Si Si O O Si O Si O O O O O Si O Si O Si O O O Si O O Si O O O O O Si Si Si O Si Si O Si O O O O Si O Si O O O O O Si Si O O O Si Si O O O Si O O Si O O O O O O O O O O Hf O Hf Hf Hf O O Hf O O O O O O Hf Hf O Hf Hf O O Hf Hf O O Hf Hf Hf O O O Hf O Hf O Hf Hf O O O O O Hf O O Hf O O O O O O O O O O Hf O O O O O Hf O O Hf O O O Hf O O O O Tc Tc O O Ge O Tc O O Tc Ge O O Tc O O O O O O O O O O O Tc O O O", "tags": "011111111000010101011101111100100011001111100111110000000001000010010111211122221121122112212122121221212111221211121122111121211211222121222221111111111111111111111111111111111", "positions_angstrom": [[6.223, 4.49, 6.748], [6.125, 4.483, 9.809], [8.71, 4.231, 11.306], [3.391, 2.76, 12.24], [9.44, 6.598, 13.572], [1.77, 5.659, 10.713], [1.142, 4.87, 9.451], [9.938, 6.608, 12.022], [0.758, 5.675, 11.978], [4.187, 0.811, 6.098], [7.568, 8.087, 6.2], [6.368, 3.982, 8.276], [7.666, 4.291, 6.0], [5.877, 5.866, 13.565], [9.73, 7.758, 7.681], [4.035, 1.292, 12.175], [4.166, 2.169, 8.292], [5.869, 0.28, 14.157], [9.373, 4.705, 7.935], [8.277, 10.229, 18.324], [3.022, 0.476, 13.131], [1.978, 9.759, 13.048], [4.89, 8.663, 6.553], [0.576, 9.994, 13.787], [4.303, 8.115, 13.394], [5.87, 6.073, 10.163], [8.665, 9.136, 13.014], [6.584, 8.866, 10.748], [3.679, 10.112, 8.391], [10.27, 10.38, 7.408], [6.934, 9.384, 9.224], [9.988, 9.17, 8.422], [6.169, 7.696, 7.008], [6.127, 0.39, 8.573], [5.943, 7.387, 11.162], [4.159, 4.069, 11.742], [9.416, 6.224, 5.651], [9.2, 7.764, 6.146], [9.724, 3.405, 10.33], [3.124, 5.201, 11.388], [2.753, 8.478, 13.686], [10.324, 8.011, 11.293], [1.213, 8.454, 10.514], [8.571, 9.499, 9.099], [10.389, 3.931, 8.947], [4.49, 7.821, 11.791], [7.443, 0.403, 14.403], [7.269, 3.862, 10.75], [2.108, 7.164, 10.243], [8.829, 3.972, 12.921], [9.216, 4.729, 6.305], [3.746, 9.859, 6.771], [6.428, 7.874, 8.632], [5.076, 3.48, 6.143], [2.205, 9.547, 6.231], [0.645, 10.102, 6.075], [0.906, 2.618, 6.406], [0.977, 9.071, 9.042], [0.717, 1.18, 5.603], [4.841, 3.678, 10.34], [3.995, 2.358, 6.672], [5.842, 6.102, 6.71], [2.51, 2.918, 6.28], [4.596, 0.791, 9.054], [4.304, 0.806, 10.647], [0.59, 2.769, 8.025], [10.373, 3.712, 5.729], [1.839, 9.589, 11.445], [10.183, 8.895, 5.38], [4.711, 6.782, 14.215], [5.462, 1.27, 12.951], [5.209, 4.579, 12.859], [9.889, 4.669, 24.798], [6.972, 5.423, 14.657], [6.37, 2.213, 22.494], [8.25, 8.386, 16.244], [1.14, 0.534, 25.091], [6.389, 8.442, 26.188], [2.885, 3.196, 26.19], [6.389, 9.916, 24.799], [1.058, 5.974, 22.964], [9.85, 1.994, 22.428], [6.388, 1.944, 24.605], [1.179, 1.134, 22.871], [4.701, 6.088, 22.994], [4.637, 1.899, 26.563], [1.139, 1.904, 26.563], [6.854, 8.657, 20.515], [8.149, 10.139, 21.232], [9.889, 3.198, 26.19], [2.89, 9.919, 24.804], [9.809, 7.409, 22.489], [6.386, 3.195, 26.19], [9.832, 6.156, 20.931], [1.139, 7.152, 26.564], [9.892, 8.447, 26.192], [4.742, 10.15, 20.774], [2.889, 1.946, 24.605], [4.028, 5.404, 16.73], [4.638, 0.532, 25.09], [4.636, 5.781, 25.083], [7.864, 5.292, 17.546], [6.392, 7.193, 24.601], [2.586, 3.728, 21.483], [8.135, 1.9, 26.561], [1.195, 5.133, 21.105], [6.307, 3.91, 17.186], [3.043, 1.932, 22.398], [8.14, 7.15, 26.557], [1.138, 5.786, 25.087], [6.453, 7.434, 22.482], [1.135, 4.346, 26.617], [8.154, 0.707, 22.992], [0.069, 3.392, 17.55], [4.668, 0.721, 22.944], [4.637, 4.341, 26.611], [8.341, 4.612, 21.219], [1.143, 0.162, 19.728], [9.895, 1.949, 24.607], [2.89, 8.445, 26.19], [5.975, 6.314, 20.772], [5.16, 0.779, 15.573], [1.466, 5.354, 16.205], [2.826, 9.326, 21.269], [8.137, 4.342, 26.613], [8.057, 5.995, 22.838], [9.891, 9.919, 24.803], [9.404, 1.064, 20.786], [4.505, 8.503, 19.423], [6.388, 4.666, 24.798], [3.054, 7.614, 22.535], [8.13, 8.588, 22.707], [4.64, 7.148, 26.557], [2.888, 7.196, 24.603], [9.899, 7.198, 24.604], [5.101, 8.789, 16.732], [8.137, 5.781, 25.086], [1.094, 8.421, 22.419], [2.886, 4.669, 24.802], [8.139, 0.531, 25.09], [4.641, 9.589, 26.615], [8.137, 9.591, 26.616], [1.141, 9.595, 26.62], [4.522, 4.738, 21.41], [4.846, 8.628, 22.37], [6.368, 3.819, 21.174], [3.574, 1.212, 20.643], [6.454, 0.784, 21.004], [9.216, 0.003, 13.777], [1.156, 9.188, 20.504], [1.507, 5.156, 19.004], [6.698, 6.78, 12.479], [5.928, 7.54, 19.455], [6.689, 6.792, 18.098], [4.596, 4.089, 17.589], [0.097, 8.988, 17.504], [10.264, 3.681, 21.368], [0.528, 5.007, 17.548], [8.685, 5.144, 14.256], [4.393, 4.4, 19.291], [9.089, 4.728, 15.871], [4.544, 10.337, 17.031], [9.856, 8.915, 20.869], [2.872, 10.294, 17.045], [9.365, 1.241, 12.68], [3.727, 2.717, 17.138], [5.156, 0.391, 18.544], [8.209, 4.478, 19.221], [8.185, 3.201, 22.7], [4.62, 3.266, 22.816], [2.98, 6.279, 21.088], [9.747, 6.206, 17.808], [9.548, 0.316, 15.668], [9.142, 9.618, 16.981], [8.891, 5.838, 11.048], [1.449, 7.986, 19.39], [5.33, 9.296, 13.84]]}, "structure_after_r2SCAN": {"cell_angstrom": [10.5, 10.5, 32.0], "elements": "Si Si Si O O Si O Si O O O O O Si O Si O Si O O O Si O O Si O O O O O Si Si Si O Si Si O Si O O O O Si O Si O O O O O Si Si O O O Si Si O O O Si O O Si O O O O O O O O O O Hf O Hf Hf Hf O O Hf O O O O O O Hf Hf O Hf Hf O O Hf Hf O O Hf Hf Hf O O O Hf O Hf O Hf Hf O O O O O Hf O O Hf O O O O O O O O O O Hf O O O O O Hf O O Hf O O O Hf O O O O Tc Tc O O Ge O Tc O O Tc Ge O O Tc O O O O O O O O O O O Tc O O O", "tags": "011111111000010101011101111100100011001111100111110000000001000010010111211122221121122112212122121221212111221211121122111121211211222121222221111111111111111111111111111111111", "positions_angstrom": [[6.223, 4.49, 6.748], [6.118, 4.468, 9.807], [8.698, 4.192, 11.257], [3.506, 2.694, 12.299], [9.377, 6.648, 13.473], [1.769, 5.636, 10.736], [1.139, 4.854, 9.471], [9.888, 6.592, 11.936], [0.726, 5.688, 11.969], [4.187, 0.811, 6.098], [7.568, 8.087, 6.2], [6.368, 3.982, 8.276], [7.666, 4.291, 6.0], [5.998, 5.796, 13.568], [9.73, 7.758, 7.681], [4.154, 1.236, 12.194], [4.166, 2.169, 8.292], [6.053, 0.182, 14.114], [9.373, 4.705, 7.935], [9.403, 9.432, 18.576], [3.152, 0.38, 13.119], [2.117, 9.659, 13.093], [4.89, 8.663, 6.553], [0.762, 9.906, 13.938], [4.435, 8.036, 13.423], [5.905, 6.06, 10.151], [9.024, 9.497, 12.604], [6.606, 8.846, 10.751], [3.679, 10.112, 8.391], [10.27, 10.38, 7.408], [6.936, 9.382, 9.227], [9.988, 9.17, 8.422], [6.169, 7.696, 7.008], [6.127, 0.39, 8.573], [5.991, 7.355, 11.165], [4.178, 4.041, 11.768], [9.416, 6.224, 5.651], [9.2, 7.764, 6.146], [9.705, 3.352, 10.293], [3.07, 5.124, 11.476], [2.896, 8.403, 13.75], [10.292, 7.954, 11.155], [1.225, 8.409, 10.492], [8.571, 9.499, 9.099], [10.389, 3.931, 8.947], [4.541, 7.753, 11.813], [7.657, 0.29, 14.311], [7.244, 3.803, 10.742], [2.149, 7.129, 10.243], [8.886, 3.961, 12.851], [9.216, 4.729, 6.305], [3.746, 9.859, 6.771], [6.428, 7.874, 8.632], [5.076, 3.48, 6.143], [2.205, 9.547, 6.231], [0.645, 10.102, 6.075], [0.906, 2.618, 6.406], [0.977, 9.071, 9.042], [0.717, 1.18, 5.603], [4.804, 3.705, 10.325], [3.995, 2.358, 6.672], [5.842, 6.102, 6.71], [2.51, 2.918, 6.28], [4.596, 0.791, 9.054], [4.352, 0.782, 10.65], [0.59, 2.769, 8.025], [10.373, 3.712, 5.729], [1.836, 9.473, 11.516], [10.183, 8.895, 5.38], [4.858, 6.72, 14.257], [5.604, 1.181, 12.932], [5.263, 4.56, 12.834], [11.265, 4.1, 24.943], [7.105, 5.277, 14.606], [7.765, 1.667, 22.629], [9.416, 7.752, 16.352], [2.516, -0.035, 25.236], [7.765, 7.873, 26.333], [4.261, 2.627, 26.336], [7.765, 9.347, 24.944], [2.461, 5.42, 23.092], [11.218, 1.416, 22.57], [7.765, 1.375, 24.751], [2.544, 0.554, 23.032], [6.049, 5.515, 23.135], [6.013, 1.33, 26.708], [2.515, 1.335, 26.708], [8.435, 7.88, 20.774], [9.512, 9.556, 21.41], [11.265, 2.629, 26.336], [4.266, 9.35, 24.95], [11.17, 6.859, 22.641], [7.762, 2.625, 26.335], [11.219, 5.596, 21.079], [2.515, 6.583, 26.709], [11.268, 7.878, 26.337], [6.049, 9.648, 21.115], [4.265, 1.377, 24.75], [5.311, 5.391, 17.204], [6.015, -0.037, 25.235], [6.013, 5.212, 25.229], [9.112, 4.826, 17.668], [7.768, 6.623, 24.746], [3.946, 3.19, 21.686], [9.511, 1.33, 26.707], [2.554, 4.565, 21.22], [7.433, 3.58, 17.31], [4.379, 1.42, 22.586], [9.516, 6.58, 26.702], [2.514, 5.216, 25.233], [7.834, 6.851, 22.625], [2.511, 3.777, 26.762], [9.521, 0.158, 23.139], [1.105, 3.142, 17.206], [6.015, 0.152, 23.087], [6.013, 3.771, 26.757], [9.745, 4.037, 21.327], [2.438, -0.375, 19.944], [11.271, 1.379, 24.752], [4.266, 7.876, 26.335], [7.174, 5.805, 20.87], [5.457, 0.667, 15.563], [2.851, 5.033, 16.321], [4.198, 8.573, 21.226], [9.513, 3.773, 26.758], [9.412, 5.428, 22.936], [11.267, 9.35, 24.949], [10.756, 0.478, 20.931], [6.176, 8.344, 19.486], [7.764, 4.097, 24.943], [4.392, 6.997, 22.658], [9.511, 8.036, 22.954], [6.016, 6.578, 26.702], [4.264, 6.627, 24.749], [11.276, 6.629, 24.75], [6.336, 8.74, 16.695], [9.514, 5.212, 25.231], [2.46, 7.874, 22.528], [4.262, 4.099, 24.947], [9.515, -0.038, 25.236], [6.017, 9.02, 26.76], [9.514, 9.022, 26.761], [2.517, 9.025, 26.766], [5.888, 4.176, 21.56], [6.194, 8.044, 22.538], [7.75, 3.28, 21.299], [4.835, 0.624, 20.842], [7.811, 0.183, 21.139], [9.462, 0.031, 13.859], [2.478, 8.593, 20.575], [2.702, 4.474, 19.094], [6.767, 6.743, 12.468], [7.341, 7.088, 19.621], [7.998, 6.316, 18.231], [5.753, 3.895, 17.761], [1.218, 8.982, 17.146], [11.648, 3.102, 21.517], [1.826, 4.606, 17.568], [8.814, 5.118, 14.205], [5.617, 3.809, 19.492], [9.551, 4.637, 15.663], [5.528, 10.157, 17.128], [11.194, 8.318, 21.011], [3.945, 9.813, 17.643], [9.806, 1.508, 13.168], [4.745, 2.74, 17.101], [6.384, 0.476, 18.345], [9.63, 3.988, 19.323], [9.563, 2.642, 22.825], [6.019, 2.693, 22.958], [4.315, 5.718, 21.169], [11.042, 5.796, 17.695], [9.669, 0.012, 15.812], [10.054, 9.167, 17.006], [8.877, 5.79, 10.949], [2.617, 7.475, 19.33], [5.496, 9.207, 13.804]]}, "run_times": ["melt and quench of 2 cells with the learned potential PET-MAD, 64 runs (177 atoms): 2,318 to 9,558 s each on 4 vCPUs (AMD EPYC, Intel Xeon).", "r²SCAN relaxation, 124 runs (177 atoms): 171 to 2,116 s each on 16 vCPUs (AMD EPYC, Intel Xeon).", "HSE06 single point, 3 runs (177 atoms): 938 to 993 s each on 16 vCPUs (AMD EPYC)."]}